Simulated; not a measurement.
{"material": "amorphous Ge₄₈In₁₃Se₂₇Te₁₂", "nominal_atomic_percent": {"Ge": 48.0, "In": 13.0, "Se": 27.0, "Te": 12.0}, "how_its_cells_were_made": "A learned potential (a NEP) cooled 6 melts of about 100 atoms (starting temperature 1200 K) at 0.7 K/ps, under 0.3 GPa, and another, PET-MAD, annealed them. VASP, in r²SCAN+rVV10 without spin, then relaxed each glass's atoms and volume at 0 K. The melts were cooled under a load, which was chosen to bring six trial glasses near their measured densities. So fast a quench leaves more disorder than a real glass has, and the composition may really crystallise or unmix.", "cell": "Number 3 of 6. One cell's values scatter about the glass's.", "atoms_in_the_cell": {"Ge": 46, "In": 12, "Se": 26, "Te": 12}, "structure": {"method": "A learned potential's quench, last relaxed in r²SCAN+rVV10 by our DFT code.", "cubic_cell_side_angstrom": 13.747, "positions_angstrom": {"Ge": [[6.76, 12.61, 1.07], [7.2, 11.29, 8.98], [6.06, 10.5, 5.5], [7.56, 12.09, 6.63], [10.87, 0.43, 8.42], [4.94, 9.61, 12.65], [1.27, 1.94, 12.25], [1.93, 8.11, 3.92], [5.84, 10.35, 1.05], [2.96, 3.25, 7.13], [4.88, 10.18, 3.31], [0.62, 12.28, 10.05], [10.91, 9.99, 10.9], [8.77, 1.23, 9.59], [11.77, 0.48, 2.37], [5.35, 0.63, 13.69], [8.21, 12.71, 12.85], [12.64, 6.54, 10.13], [1.98, 5.52, 4.15], [12.95, 2.31, 9.14], [1.51, 10.44, 11.62], [5.06, 13.48, 11.35], [9.4, 0.85, 3.21], [2.89, 1.01, 0.22], [1.89, 5.05, 1.62], [6.92, 2.16, 8.17], [3.88, 11.3, 11.2], [12.88, 1.51, 13.57], [10.54, 4.13, 1.1], [7.7, 12.76, 3.4], [8.53, 2.92, 2.05], [0.44, 2.97, 1.48], [10.53, 7.49, 12.31], [6.18, 0.41, 6.57], [3.69, 0.84, 9.61], [9.9, 12.91, 6.53], [1.03, 9.21, 8.02], [12.62, 8.13, 8.15], [0.4, 5.05, 6.02], [7.28, 2.28, 0.02], [8.55, 9.48, 9.99], [7.36, 13.15, 10.57], [0.35, 4.51, 9.75], [12.42, 6.83, 6.14], [1.25, 0.96, 9.97], [11.2, 11.83, 1.43]], "In": [[9.58, 3.22, 11.19], [13.02, 6.85, 1.57], [1.09, 12.21, 2.31], [5.17, 6.86, 1.41], [6.17, 3.79, 4.7], [11.34, 11.12, 5.06], [4.88, 7.29, 8.93], [10.37, 3.5, 7.58], [3.7, 11.01, 6.69], [9.15, 7.77, 3.71], [4.44, 5.3, 11.74], [9.07, 7.98, 7.85]], "Se": [[9.55, 10.85, 3.05], [1.85, 5.43, 8.05], [2.29, 12.48, 13.67], [7.4, 4.18, 12.34], [4.47, 7.83, 3.77], [11.78, 3.65, 12.79], [10.26, 5.9, 10.24], [3.89, 0.01, 7.3], [7.85, 4.94, 3.15], [11.03, 9.87, 7.67], [2.61, 8.45, 6.41], [10.09, 6.47, 0.87], [9.43, 0.98, 13.32], [3.07, 11.62, 3.96], [0.96, 11.58, 7.66], [9.4, 1.41, 5.59], [1.58, 4.37, 11.85], [4.91, 10.36, 9.13], [4.77, 2.97, 9.2], [1.93, 1.27, 2.46], [3.99, 5.02, 5.59], [13.05, 13.01, 4.2], [13.01, 7.31, 12.34], [7.26, 8.43, 1.41], [10.19, 6.05, 6.26], [2.01, 8.51, 10.04]], "Te": [[11.72, 12.65, 10.5], [3.16, 7.86, 13.41], [12.25, 3.83, 3.11], [13.35, 2.59, 6.47], [6.87, 8.12, 11.51], [12.61, 8.52, 4.21], [4.45, 4.17, 1.31], [9.71, 10.64, 13.26], [6.84, 8.03, 6.09], [13.2, 10.2, 1.12], [5.51, 1.16, 4.17], [7.3, 4.51, 7.23]]}}, "density": {"method": "The volume that VASP's r²SCAN+rVV10 gave after the learned potential's quench.", "known_error": "It was about 4% under the measured density in 32 chalcogenide glasses and films.", "g_per_cm3": 5.31}, "thermal_conductivity": {"method": "Calculated by the harmonic theory of Allen and Feldman, in r²SCAN+rVV10 without spin, by our plane-wave PAW DFT code. That relaxed the cell's atoms again at its volume, to 0.003 eV/Å, and found its force constants by perturbation theory, at 300 eV and Γ. They were interpolated to 4×4×4 wavevectors, with the long-ranged forces of the Born charges. A mode's diffusivity sums its couplings to the others by the heat flux, and we gave that sum's delta function a Gaussian's standard deviation of 0.41 meV, which is four spacings of the lower half of the modes. The modes have Bose–Einstein statistics, and the structure is frozen at every temperature. Anharmonicity, the long free paths of sound waves, any electrons' heat and a film's interfaces are left out.", "known_error": "It usually reads low, and it failed its check on changes. For about 35 chalcogenide glasses and films at room temperature, it gave a median of about 0.75 of the measured value, and 0.6 to 1.15 for eight in ten. Most bulk selenides read about 0.7, as did Ge₂Sb₂Te₅, the best-measured film, while one laboratory's films and two Te-rich glasses mostly read high. It followed the changes among bulk Ge–Ga–Se glasses, but among like tellurides it did worse than assuming none. Other temperatures are unchecked, and many such glasses soften or crystallise below 600 K.", "at_300_k_w_per_m_k": 0.209, "along_x_y_and_z_at_300_k_w_per_m_k": [0.221, 0.197, 0.211], "by_temperature_w_per_m_k": {"100 K": 0.186, "150 K": 0.2, "200 K": 0.205, "250 K": 0.208, "300 K": 0.209, "400 K": 0.211, "500 K": 0.212, "600 K": 0.212}}, "dielectric_response": {"method": "Perturbation theory in r²SCAN+rVV10 by our DFT code, on one shifted k-point, with the ions' part from the harmonic modes at Γ. One soft mode can dominate that part in a cell.", "known_error": "These weren't checked against measurements, and defect levels in a quenched cell's gap can inflate them. In 99 chalcogenide cells the electronic constant was a median 6% above that of a method in VASP, and the static one 9%. In this cell, the program warned that the k-points may be too few for this response.", "electronic_dielectric_constant": 20.0, "static_dielectric_constant": 32.7, "mean_born_charges_e": {"Ge": 1.23, "In": 2.94, "Se": -2.49, "Te": -2.25}}, "run_times": ["r²SCAN+rVV10 relaxation, perturbation theory with a field and Allen–Feldman sums in our DFT code (96 atoms): 817 s on 16 vCPUs (AMD EPYC)."]}